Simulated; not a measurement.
{"formula": "CaLa2B10O19", "space_group": "C2", "property": "surface energy and band edges", "of": {"face": "(1 1 0)", "terminations": ["O, with LaBO2 at 0.83 Å beneath it as cut", "O, with O at 0.51 Å and La at 0.61 Å beneath it as cut"]}, "method": {"name": "r²SCAN on a slab", "program": "dft"}, "notes": ["The slab's two sides differ, so its energy and stress are their means, and any pair of numbers is in the order of the terminations.", "The slab is bare and stoichiometric. A learned potential (PET-OMat) chose its cut.", "The remaining notes are on the crystal's structure and ground state.", "The gap in r²SCAN is typically 20 to 30% too narrow, by our tests."], "caution": "Some of these results are doubtful; see the notes after them.", "structure": {"cell": {"a": 11.046, "b": 6.572, "c": 9.118, "beta": 91.44}, "sites": [["Ca", "2a", 0, -0.0035, 0], ["La", "4c", 0.1625, 0.184, 0.6417], ["B", "4c", 0.0384, 0.5083, 0.3383], ["B", "4c", 0.0663, 0.877, 0.3735], ["B", "4c", 0.1151, 0.7452, 0.7706], ["B", "4c", 0.1726, 0.1973, 0.2916], ["B", "4c", 0.2325, 0.2059, 0.0285], ["O", "2b", 0, 0.9503, 0.5], ["O", "4c", 0.0164, 0.8937, 0.7539], ["O", "4c", 0.0708, 0.3088, 0.366], ["O", "4c", 0.0728, 0.5389, 0.7231], ["O", "4c", 0.1104, 0.6629, 0.3872], ["O", "4c", 0.1451, 0.1838, 0.1354], ["O", "4c", 0.1488, 0.7398, 0.9273], ["O", "4c", 0.1772, 0.997, 0.363], ["O", "4c", 0.1943, 0.1853, 0.8886], ["O", "4c", 0.2164, 0.8092, 0.6809]], "relaxed_in": "r²SCAN", "starting_structure": "a measured one from the Crystallography Open Database", "slab": {"atoms": 96, "thickness_A": 16.9, "surface_cell": {"a": 6.43, "b": 9.12, "gamma": 91.2}}}, "values": {"mean_surface_energy_J_per_m2": null, "ionisation_energy_eV": null, "electron_affinity_eV": null}, "ground_state": {"method": "r²SCAN", "program": "dft", "energy_above_hull_meV_per_atom": 0, "magnetic_order": "none"}, "notes_on_the_results": {"notes": ["As cut, the slab has an electric field inside, from a polar cut or from charge that passes between its sides, and it wasn't relaxed. Another termination of this face needn't have one. Such a field tilts a slab's levels, and makes its energy depend on its thickness. So its figures are unreliable, and none is given as a value.", "The cut breaks 11.9 La–O (2.56 to 2.83 Å), 3.4 B–O (1.47 to 1.52 Å) and 3.4 Ca–O (2.35 to 2.70 Å) bonds per nm², for the two new faces together."], "on_the_method": {"known_error": "None applies, since it gives no value."}}, "run_times": {"this_property": ["The learned potential PET-OMat, first guess at the structure, which DFT may not use (32 atoms): 12 s on 4 vCPUs (AMD EPYC).", "The learned potential PET-OMat, screening and relaxations of candidate slabs, 4 runs (at most 128 atoms): from 3.9 min (1 face) to 24 min (13 faces) on 16 vCPUs (AMD EPYC), summing to 45 min.", "r²SCAN single point, 16 runs: from 17 s (64 atoms, 24 k-points) to 15 min (192 atoms, 45 k-points, cell with vacuum) on 16 vCPUs (AMD EPYC), summing to 45 min.", "r²SCAN single point (32 atoms, 48 k-points): 47 s on 4 vCPUs (AMD EPYC).", "r²SCAN relaxation in a fixed cell, 4 runs (6 k-points, cell with vacuum): from 55 s (64 atoms, 12 steps) to 4.0 min (192 atoms, 7 steps) on 16 vCPUs (AMD EPYC), summing to 7.8 min.", "r²SCAN single point with band energies, 2 runs (cell with vacuum): 2.0 min (96 atoms, 12 k-points, bands at 14 k-points) and 7.7 min (192 atoms, 8 k-points, bands at 17 k-points) on 16 vCPUs (AMD EPYC).", "r²SCAN single point with band energies, 2 runs (32 atoms, bands at 1 k-point): 17 s (18 k-points) and 18 s (24 k-points) on 4 vCPUs (AMD EPYC).", "HSE06 single point with band energies (32 atoms, 18 k-points, bands at 5 k-points): 47 s on 16 vCPUs (AMD EPYC).", "HSE06 single point (128 atoms, 4 k-points, cell with vacuum): 54 min on 32 vCPUs (AMD EPYC).", "HSE06 single point (64 atoms, 4 k-points, cell with vacuum): 13 min on 16 vCPUs (AMD EPYC).", "Together these used 61 vCPU-hours.", "These runs were for 4 cuts of its faces together."]}}